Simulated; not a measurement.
{"material": "Fm-3m TbAs(100) on P6₃/mmc Ti₂AlN(0001)", "family": "joints between two conductors", "design": {"substrate": "Ti2AlN", "film": "TbAs", "fit": 1}, "method": "One abrupt interface between two stoichiometric slabs in vacuum, at 0 K, with the film strained to the substrate. Indices are on the axes of each space group's standard setting. Each crystal was relaxed beforehand in r²SCAN+rVV10 in VASP. The learned potential PET-MAD ranked its faces and endings, and with D3 chose the arrangement, and but for magnetic metals and some other magnets set the film's thinning and inner displacements and each slab's far face, which DFT holds as they are. r²SCAN+rVV10 in our DFT code (PAW, 480 eV, dipole correction) relaxed up to 6 Å on each side of the interface, and the same atoms of each slab alone, for up to three pairs of endings. The values are those of the pair with the highest work of separation less the cost of its two cuts, which is the potential's less what the bare slabs gain in DFT.", "check_against_measurements": {"summary": "The works were compared with published values for 30 pairs. The 6 pairs of solid elements, whose values rest on estimated surface energies, were 0.27 J/m² off (root mean square), but the 24 of a metal on a carbide, nitride or boride, mostly measured as liquid drops and then raised by 28% (the median by which the solid metals' calculated surface energies exceed their liquids' measured surface tensions), were 1.3 J/m² too high on average, and their differences hardly beat predicting none (1.15 against 1.26 J/m²). The work functions of 41 faces, nearly all of elements, were 0.31 eV off, and 0.11 eV too low on average. Works between other compounds, and the distance, are unchecked. About a fifth of the library was added after this comparison: most of its magnets, ordered alloys and semimetals, every crystal of over 24 atoms, and those with Pr, Nd or a noble gas.", "properties": {"work of separation": {"bar": "missed, with an error in a change of 1.18 J/m², against a bar of 0.45 and 1.44 for predicting no change", "least_change_taken_as_resolved": "1.45 J/m²"}, "contact potential": {"bar": "missed, with an error in a change of 0.41 eV, against a bar of 0.30 and 0.82 for predicting no change", "least_change_taken_as_resolved": "0.45 eV"}}}, "known_limit": "Where our DFT code holds a lanthanide's 4f shell in the core, it uses pslibrary's PAW files with an added f projector. That projector was set by agreement with VASP, so a repeat in VASP isn't wholly independent.", "warnings": ["The 4f electrons of Tb are held in the core, as for a trivalent atom, by pslibrary's PAW files with an added f projector that was set by agreement with VASP.", "Nothing tests how far the two crystals would react in time, or whether this interface could be grown. Other faces, endings or oxygen contents can give very different values."], "caution": "Some of these results are doubtful; see the notes after them.", "substrate": {"formula": "Ti2AlN", "space_group": "P6_3/mmc", "lattice_lengths_A": [2.975, 2.975, 13.605], "face": "(0001)", "cells_in_the_ending": 1, "outer_planes_before_relaxing": "Ti, N at 1.2 Å, Ti at 2.3 Å", "on_the_relaxed_bare_face": "each element's outermost atom lies at a depth of 0.0 Å for Ti, 1.1 Å for N and 4.5 Å for Al", "bare_work_function_eV": 4.87}, "film": {"formula": "TbAs", "space_group": "Fm-3m", "lattice_lengths_A": [5.824, 5.824, 5.824], "face": "(100)", "cells_in_the_ending": 1, "outer_planes_before_relaxing": "TbAs, TbAs at 2.9 Å", "on_the_relaxed_bare_face": "each element's outermost atom lies at a depth of 0.0 Å for As and 0.2 Å for Tb", "note": "The lattice lengths are the unstrained crystal's, and the bare levels the strained film's.", "bare_work_function_eV": 3.97}, "fit": "7 cells of TbAs(100) on 15 of Ti₂AlN(0001), with [01-3] along [1-210], in 115.0 Å² and 176 atoms; the film is strained by +0.3% and −3.5% in the plane and +0.6% along its normal", "values": {"work_of_separation_J_per_m2": 2.6, "shortest_distance_across_A": 2.56, "contact_potential_eV": -0.9}, "standard_errors": {}, "definitions": {"work_of_separation_J_per_m2": "The energy to part the interface into two relaxed slabs, with the film still strained.", "shortest_distance_across_A": "The shortest distance between an atom of the substrate and one of the film.", "contact_potential_eV": "The film's work function less the substrate's, on the bare faces that join."}, "search": ["the learned potential PET-MAD, with D3's dispersion, relaxed 32 placings of 2 pairs of endings, and has a work of separation of 2.96 J/m² for this one", "Ti₂AlN ends, before relaxing and in one cell of its face, in Ti, N at 1.2 Å, Ti at 2.3 Å", "TbAs ends, before relaxing and in one cell of its face, in TbAs, TbAs at 2.9 Å", "the potential has no spin, and was given Y in place of Tb"], "other_endings": [], "bonding": "shortest distance across 2.56 Å (As–Ti, the film's atom first); contacts within 1.17 times their covalent radii and 0.7 Å of both atoms' shortest: As–Ti 16.5 per nm² at 2.56–3.13 Å, Tb–Ti 8.7 per nm² at 2.99–3.21 Å", "structure": {"cell_A": [[-4.463, -7.73, 0.0], [10.413, -7.73, 0.0], [0.0, 0.0, 35.84]], "symbols": "Al Ti N Ti Al Ti N Ti Al Ti N Ti Al Ti N Ti Al Ti N Ti Al Ti N Ti Al Ti N Ti Al Ti N Ti Al Ti N Ti Al Ti N Ti Al Ti N Ti Al Ti N Ti Al Ti N Ti Al Ti N Ti Al Ti N Ti Al Ti N Ti Al Ti N Ti Al Ti N Ti Al Ti N Ti Al Ti N Ti Al Ti N Ti Al Ti N Ti Al Ti N Ti Al Ti N Ti Al Ti N Ti Al Ti N Ti Al Ti N Ti Al Ti N Ti Al Ti N Ti Al Ti N Ti Tb As Tb As Tb As Tb As Tb As Tb As Tb As Tb As Tb As Tb As Tb As Tb As Tb As Tb As Tb As Tb As Tb As Tb As Tb As Tb As Tb As Tb As Tb As Tb As Tb As Tb As Tb As Tb As", "substrate_atoms": 120, "positions_from_the_learned_potential_A": [[0.0, -8.59, 6.58], [1.49, -9.45, 8.81], [-0.0, -10.31, 9.98], [-0.0, -8.59, 11.14], [1.49, -9.45, 13.35], [0.02, -8.59, 15.57], [0.0, -10.29, 16.76], [1.45, -9.4, 17.97], [-1.49, -6.01, 6.58], [-0.0, -6.87, 8.81], [-1.49, -7.73, 9.98], [-1.49, -6.01, 11.14], [0.0, -6.87, 13.35], [-1.49, -6.01, 15.54], [-1.48, -7.7, 16.71], [0.01, -6.8, 17.75], [7.44, -11.17, 6.58], [-1.49, -4.3, 8.81], [7.44, -12.88, 9.98], [7.44, -11.16, 11.14], [-1.49, -4.29, 13.35], [7.42, -11.18, 15.55], [-2.96, -5.18, 16.7], [-1.46, -4.32, 17.78], [4.46, -11.17, 6.58], [5.95, -12.02, 8.81], [4.46, -12.88, 9.98], [4.46, -11.16, 11.14], [5.95, -12.02, 13.35], [4.44, -11.19, 15.6], [4.46, -12.92, 16.71], [5.97, -12.1, 17.86], [2.98, -8.59, 6.58], [4.46, -9.45, 8.81], [2.97, -10.31, 9.98], [2.97, -8.59, 11.14], [4.46, -9.45, 13.35], [2.97, -8.6, 15.58], [2.95, -10.32, 16.77], [4.39, -9.46, 17.97], [1.49, -6.01, 6.58], [2.97, -6.87, 8.81], [1.49, -7.73, 9.98], [1.49, -6.01, 11.14], [2.98, -6.87, 13.35], [1.51, -6.0, 15.52], [1.49, -7.71, 16.71], [2.98, -6.83, 17.81], [0.0, -3.44, 6.58], [1.49, -4.3, 8.81], [-0.0, -5.15, 9.98], [-0.0, -3.44, 11.14], [1.49, -4.29, 13.35], [0.01, -3.43, 15.53], [0.03, -5.12, 16.65], [1.53, -4.27, 17.83], [8.93, -8.59, 6.58], [-0.0, -1.72, 8.81], [8.92, -10.31, 9.98], [8.92, -8.59, 11.14], [0.0, -1.72, 13.35], [8.91, -8.61, 15.54], [8.91, -10.33, 16.69], [-0.02, -1.72, 17.78], [5.95, -8.59, 6.58], [7.44, -9.45, 8.81], [5.95, -10.31, 9.98], [5.95, -8.59, 11.14], [7.44, -9.45, 13.35], [5.92, -8.62, 15.57], [5.9, -10.34, 16.74], [7.38, -9.51, 17.85], [4.46, -6.01, 6.58], [5.95, -6.87, 8.81], [4.46, -7.73, 9.98], [4.46, -6.01, 11.14], [5.95, -6.87, 13.35], [4.48, -6.0, 15.56], [4.45, -7.75, 16.72], [5.93, -6.9, 17.83], [2.98, -3.44, 6.58], [4.46, -4.3, 8.81], [2.97, -5.15, 9.98], [2.97, -3.44, 11.14], [4.46, -4.29, 13.35], [3.0, -3.42, 15.57], [3.01, -5.12, 16.66], [4.5, -4.28, 17.96], [-2.97, -8.59, 6.58], [-1.49, -9.45, 8.81], [1.49, -2.58, 9.98], [-2.98, -8.59, 11.14], [-1.49, -9.45, 13.35], [-2.96, -8.56, 15.57], [1.5, -2.56, 16.67], [-1.5, -9.39, 17.86], [5.95, -13.74, 6.58], [-2.98, -6.87, 8.81], [10.41, -7.73, 9.98], [5.95, -13.74, 11.14], [-2.98, -6.87, 13.35], [5.97, -13.77, 15.57], [-4.45, -7.74, 16.73], [-2.96, -6.87, 18.04], [7.44, -6.01, 6.58], [8.93, -6.87, 8.81], [7.44, -7.73, 9.98], [7.44, -6.01, 11.14], [8.93, -6.87, 13.35], [7.43, -6.02, 15.57], [7.4, -7.77, 16.7], [8.91, -6.96, 17.77], [1.49, -11.17, 6.58], [2.97, -12.02, 8.81], [5.95, -5.15, 9.98], [1.49, -11.16, 11.14], [2.98, -12.02, 13.35], [1.49, -11.16, 15.62], [5.96, -5.15, 16.74], [3.01, -12.08, 17.97], [-0.63, -10.18, 29.11], [-0.1, -7.42, 29.26], [-0.1, -7.42, 26.31], [-0.63, -10.18, 26.28], [-0.64, -10.21, 23.38], [0.96, -1.93, 23.41], [-0.18, -7.56, 20.61], [-0.57, -10.34, 20.12], [6.17, -5.77, 29.11], [2.24, -10.73, 29.26], [2.24, -10.74, 26.31], [6.17, -5.77, 26.28], [6.16, -5.75, 23.38], [3.28, -5.23, 23.4], [2.2, -10.74, 20.72], [6.14, -5.65, 20.1], [2.77, -7.97, 29.11], [3.3, -5.21, 29.26], [3.3, -5.22, 26.31], [2.77, -7.98, 26.28], [2.77, -7.99, 23.39], [-0.09, -7.45, 23.41], [3.17, -5.34, 20.61], [2.81, -8.12, 20.03], [8.5, -9.08, 29.11], [4.57, -14.05, 29.26], [4.57, -14.05, 26.31], [8.5, -9.08, 26.28], [8.54, -9.05, 23.4], [5.66, -8.51, 23.4], [4.65, -13.89, 20.63], [8.72, -8.9, 19.95], [5.1, -11.29, 29.11], [5.64, -8.53, 29.26], [5.64, -8.53, 26.31], [5.1, -11.29, 26.28], [5.11, -11.26, 23.4], [2.24, -10.73, 23.46], [5.78, -8.43, 20.61], [4.99, -11.14, 20.06], [0.43, -4.66, 29.11], [0.96, -1.9, 29.26], [0.96, -1.9, 26.31], [0.43, -4.66, 26.28], [0.4, -4.68, 23.38], [7.97, -11.8, 23.4], [1.04, -1.94, 20.6], [0.25, -4.78, 20.03], [-2.97, -6.87, 29.11], [7.97, -11.84, 29.26], [7.97, -11.84, 26.31], [-2.97, -6.87, 26.28], [-2.97, -6.87, 23.39], [4.57, -14.02, 23.42], [7.89, -11.77, 20.59], [-2.97, -6.86, 20.6]], "relaxed_positions_A": [[0.0, -8.59, 6.58], [1.49, -9.45, 8.81], [-0.0, -10.31, 9.98], [-0.0, -8.59, 11.14], [1.49, -9.45, 13.35], [0.02, -8.59, 15.58], [0.01, -10.29, 16.8], [1.45, -9.4, 17.99], [-1.49, -6.01, 6.58], [-0.0, -6.87, 8.81], [-1.49, -7.73, 9.98], [-1.49, -6.01, 11.14], [0.0, -6.87, 13.35], [-1.5, -6.01, 15.57], [-1.48, -7.7, 16.74], [0.01, -6.79, 17.78], [7.44, -11.17, 6.58], [-1.49, -4.3, 8.81], [7.44, -12.88, 9.98], [7.44, -11.16, 11.14], [-1.49, -4.29, 13.35], [7.41, -11.18, 15.56], [-2.96, -5.17, 16.74], [-1.45, -4.31, 17.81], [4.46, -11.17, 6.58], [5.95, -12.02, 8.81], [4.46, -12.88, 9.98], [4.46, -11.16, 11.14], [5.95, -12.02, 13.35], [4.45, -11.18, 15.61], [4.46, -12.91, 16.75], [5.96, -12.09, 17.89], [2.98, -8.59, 6.58], [4.46, -9.45, 8.81], [2.97, -10.31, 9.98], [2.97, -8.59, 11.14], [4.46, -9.45, 13.35], [2.98, -8.6, 15.6], [2.96, -10.32, 16.8], [4.4, -9.47, 18.0], [1.49, -6.01, 6.58], [2.97, -6.87, 8.81], [1.49, -7.73, 9.98], [1.49, -6.01, 11.14], [2.98, -6.87, 13.35], [1.51, -6.0, 15.54], [1.49, -7.71, 16.74], [2.98, -6.84, 17.85], [0.0, -3.44, 6.58], [1.49, -4.3, 8.81], [-0.0, -5.15, 9.98], [-0.0, -3.44, 11.14], [1.49, -4.29, 13.35], [0.01, -3.41, 15.54], [0.04, -5.11, 16.67], [1.51, -4.26, 17.85], [8.93, -8.59, 6.58], [-0.0, -1.72, 8.81], [8.92, -10.31, 9.98], [8.92, -8.59, 11.14], [0.0, -1.72, 13.35], [8.9, -8.6, 15.54], [8.9, -10.32, 16.71], [-0.03, -1.72, 17.82], [5.95, -8.59, 6.58], [7.44, -9.45, 8.81], [5.95, -10.31, 9.98], [5.95, -8.59, 11.14], [7.44, -9.45, 13.35], [5.91, -8.61, 15.59], [5.91, -10.34, 16.78], [7.39, -9.5, 17.87], [4.46, -6.01, 6.58], [5.95, -6.87, 8.81], [4.46, -7.73, 9.98], [4.46, -6.01, 11.14], [5.95, -6.87, 13.35], [4.48, -6.0, 15.59], [4.45, -7.74, 16.77], [5.95, -6.88, 17.89], [2.98, -3.44, 6.58], [4.46, -4.3, 8.81], [2.97, -5.15, 9.98], [2.97, -3.44, 11.14], [4.46, -4.29, 13.35], [3.0, -3.41, 15.59], [3.01, -5.12, 16.72], [4.52, -4.28, 18.01], [-2.97, -8.59, 6.58], [-1.49, -9.45, 8.81], [1.49, -2.58, 9.98], [-2.98, -8.59, 11.14], [-1.49, -9.45, 13.35], [-2.97, -8.56, 15.6], [1.51, -2.55, 16.71], [-1.49, -9.39, 17.91], [5.95, -13.74, 6.58], [-2.98, -6.87, 8.81], [10.41, -7.73, 9.98], [5.95, -13.74, 11.14], [-2.98, -6.87, 13.35], [5.96, -13.76, 15.59], [-4.45, -7.74, 16.75], [-2.96, -6.88, 18.08], [7.44, -6.01, 6.58], [8.93, -6.87, 8.81], [7.44, -7.73, 9.98], [7.44, -6.01, 11.14], [8.93, -6.87, 13.35], [7.43, -6.02, 15.58], [7.4, -7.77, 16.73], [8.91, -6.96, 17.81], [1.49, -11.17, 6.58], [2.97, -12.02, 8.81], [5.95, -5.15, 9.98], [1.49, -11.16, 11.14], [2.98, -12.02, 13.35], [1.49, -11.16, 15.65], [5.97, -5.15, 16.78], [3.01, -12.08, 17.99], [-0.63, -10.18, 29.2], [-0.1, -7.42, 29.35], [-0.1, -7.42, 26.4], [-0.63, -10.18, 26.37], [-0.64, -10.21, 23.5], [0.97, -1.92, 23.48], [-0.16, -7.55, 20.67], [-0.57, -10.33, 20.2], [6.17, -5.76, 29.2], [2.24, -10.73, 29.35], [2.24, -10.73, 26.4], [6.17, -5.76, 26.37], [6.16, -5.76, 23.47], [3.28, -5.23, 23.48], [2.2, -10.75, 20.79], [6.13, -5.67, 20.19], [2.77, -7.97, 29.2], [3.3, -5.21, 29.35], [3.3, -5.21, 26.4], [2.77, -7.97, 26.37], [2.77, -7.98, 23.52], [-0.08, -7.46, 23.48], [3.16, -5.33, 20.67], [2.85, -8.13, 20.06], [8.51, -9.08, 29.2], [4.58, -14.05, 29.35], [4.58, -14.05, 26.4], [8.51, -9.08, 26.37], [8.53, -9.06, 23.52], [5.66, -8.52, 23.49], [4.65, -13.89, 20.69], [8.69, -8.91, 20.0], [5.11, -11.28, 29.2], [5.64, -8.52, 29.35], [5.64, -8.53, 26.4], [5.11, -11.29, 26.37], [5.12, -11.26, 23.53], [2.24, -10.74, 23.54], [5.79, -8.45, 20.69], [4.99, -11.14, 20.1], [0.43, -4.66, 29.2], [0.97, -1.9, 29.35], [0.97, -1.9, 26.4], [0.43, -4.66, 26.37], [0.42, -4.68, 23.47], [7.97, -11.8, 23.47], [1.05, -1.93, 20.66], [0.28, -4.76, 20.11], [-2.97, -6.87, 29.2], [7.98, -11.84, 29.35], [7.98, -11.84, 26.4], [-2.97, -6.87, 26.37], [-2.96, -6.87, 23.46], [4.57, -14.02, 23.49], [7.89, -11.78, 20.66], [-2.97, -6.85, 20.65]], "largest_force_eV_per_A": 0.017}, "notes_on_the_results": {"warnings": ["TbAs has few states at its Fermi level, which its faces, strain or doping can therefore move, and it's calculated without spin–orbit coupling."]}, "run_times": ["structure search with the learned potential PET-MAD and D3 (176 atoms): 258 s on 16 vCPUs (AMD EPYC).", "r²SCAN+rVV10 relaxation of a slab in our DFT code, 3 runs (56 to 176 atoms): 31 to 298 s each on 16 vCPUs (AMD EPYC).", "r²SCAN+rVV10 single point of a slab in our DFT code, 2 runs (120 to 176 atoms): 195 to 1,528 s each on 60 vCPUs (Intel Xeon).", "r²SCAN+rVV10 single point of a slab in our DFT code (56 atoms): 225 s on 16 vCPUs (AMD EPYC)."]}